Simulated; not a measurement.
{"material": "Hf0.5Zr0.5O2 with Y on 3.12% of the cation sites and P on 3.12% of the cation sites, stress-free", "series": ["Hf0.5Zr0.5O2 with 1 Y on cation sites and 1 X on cation sites, in a cell of 32 formula units, stress-free: the element X changes", "Hf0.5Zr0.5O2 with 1 X on cation sites and 1 P on cation sites, in a cell of 32 formula units, stress-free: the element X changes", "Fluorite oxides with 1 Y on cation sites and 1 P on cation sites, in a cell of 32 formula units, stress-free: the host changes", "Hf0.5Zr0.5O2 with n Y on cation sites and n P on cation sites, in a cell of 32 formula units, stress-free: the number n changes"], "method": "Plane-wave PAW DFT in our DFT code, with static nuclei, in a neutral periodic cell of 32 formula units, Hf15Zr15YPO64. Structures were searched with the learned potential PET-MAD, which also proposed the steps, and relaxed on r²SCAN+rVV10's forces at the k-point (¼, ¼, ¼). Values in r²SCAN, PBEsol and LDA are each relaxed again in that functional, on its own lattice, and HSE06's are single points on the r²SCAN+rVV10 structures. Energies, gaps and charges are taken on four k-points that include Γ, after a search for lower electronic states, which also tries spin in the main method, and in the others if the gap is narrow. A gap is between the last filled and the first empty level there, a defect's included. The smooth cutoff is centred at 570 eV, or 510 eV in HSE06. The cell's edges are free and its angles held, but for the monoclinic phase's own. The polar phase's long axis is a, its polar and spacer layers alternate along b, and its polar axis is c. Space groups are those of the pure oxides. Each phase was tested for a plateau by relaxing its atoms further, towards 0.001 eV/Å, and then its cell if they moved, and any fall of over 0.5 meV per formula unit was kept. The cations are in one fixed quasi-random arrangement. Coordinations are Hoppe's effective ones, with their weighted bond lengths. The search for the tetragonal phase leans against forms in which Hf and Zr lose their eighth bond, and of two searches for a sevenfold phase, one that keeps it whole is preferred to one that half collapses. Two cells' levels are lined up by the mean electrostatic potential at their O atoms. There is no vibrational, surface or interface energy.", "known_errors": ["The checks against measurements give mean differences, for r²SCAN+rVV10 unless another method is named. Our marks were set beforehand. A value's is in brackets, and changes between compositions or stresses have to be within 50% of their size, with 80% going the right way.", "The polar phase's lattice constants, against measured ones of HfO2 with Ce, Y or Zr and of ZrO2: 0.6% off on 16 values (mark 1%). This met our marks.", "The HSE06 gap, against a film of Hf0.5Zr0.5O2: 6% too high on 1 value (mark 10%). This met our marks.", "The tetragonal phase's energy over the monoclinic's at 0 K, against the heats of that change in hot HfO2 and ZrO2: 28% too high on 2 values (mark 30%); the change is 98% off. This missed our marks.", "Whether the dopants with which one lab found a high remanent polarisation (Y, La, Sr, Ba, Nd, Sm and Er) favour polar over monoclinic HfO2, at 6.25%, more than those with a low one (Al, Ga, In, Mg, Co and Ni): 42 of 42 pairs go the right way. This met our marks. The order within either group wasn't tested.", "Which way HfO2's phases move with more Y, Sr, Ba, Mg or Ce, against experiment: 5 of 6 go the right way. This met our marks. The wrong one is Mg's.", "Other dopants weren't checked, nor the effects of vacancies or strain.", "VASP's r²SCAN+rVV10 differs by 6% on 23 energies (of 36 meV per formula unit on average).", "In undoped crystals, on 33 energies (of 47 meV per formula unit on average), the differences from the RPA are 6% for r²SCAN+rVV10, 33% for r²SCAN, 13% for PBEsol, 35% for LDA and 50% for HSE06.", "A doped cell's stress-free phases are searched twice, the second time harder. So a lower form may remain.", "Another quasi-random arrangement of the dopants changed 84 energies between phases by 24% on average, and 28 meV per formula unit at most."], "energy_over_the_polar_phase_meV_per_formula_unit": {"monoclinic (P2₁/c)": {"r²SCAN+rVV10": -22.9, "r²SCAN": -39.7, "PBEsol": -41.3, "LDA": -28.8, "HSE06": -52.4, "methods_agree_on_the_sign": "yes"}, "antipolar orthorhombic (Pbca)": {"r²SCAN+rVV10": 1.0, "r²SCAN": 3.5, "PBEsol": 1.3, "LDA": 1.1, "HSE06": 4.6, "methods_agree_on_the_sign": "too close to tell"}, "tetragonal (P4₂/nmc)": {"r²SCAN+rVV10": -25.7, "r²SCAN": -21.2, "PBEsol": -24.1, "LDA": -38.6, "HSE06": -23.6, "methods_agree_on_the_sign": "yes"}}, "lowest_of_these": {"r²SCAN+rVV10": "tetragonal", "r²SCAN": "monoclinic", "PBEsol": "monoclinic", "LDA": "tetragonal", "HSE06": "monoclinic"}, "r²SCAN+rVV10_over_the_polar_phase_in_two_other_quasi_random_arrangements_searched_once_meV_per_formula_unit": [{"monoclinic": -32.8, "antipolar": 13.3, "tetragonal": -25.3}, {"monoclinic": -32.5, "antipolar": 9.2, "tetragonal": -21.5}], "changes": {"from": "Hf0.5Zr0.5O2, stress-free", "the monoclinic (P2₁/c) phase's energy over the polar phase's, in meV per formula unit": {"r²SCAN+rVV10": 16.0, "r²SCAN": 16.0, "PBEsol": 15.1, "LDA": 15.4, "HSE06": 13.2, "methods_agree_on_the_sign": "yes"}, "the antipolar orthorhombic (Pbca) phase's energy over the polar phase's, in meV per formula unit": {"r²SCAN+rVV10": 17.8, "r²SCAN": 16.5, "PBEsol": 15.3, "LDA": 17.0, "HSE06": 15.1, "methods_agree_on_the_sign": "yes"}, "the tetragonal (P4₂/nmc) phase's energy over the polar phase's, in meV per formula unit": {"r²SCAN+rVV10": -79.6, "r²SCAN": -77.6, "PBEsol": -74.6, "LDA": -77.8, "HSE06": -77.8, "methods_agree_on_the_sign": "yes"}, "the polar phase's gap, in eV": {"r²SCAN+rVV10": -0.23, "r²SCAN": -0.22, "PBEsol": -0.2, "LDA": -0.22, "HSE06": -0.23, "methods_agree_on_the_sign": "yes"}, "the polar phase's last filled and first empty levels, in eV": {"HSE06": [0.14, -0.09]}}, "phases": {"polar orthorhombic (Pca2₁)": {"search": "PET-MAD relaxed 51 starts, of which 36 kept this phase, and r²SCAN+rVV10 refined 2.", "r²SCAN+rVV10": {"a_b_c_A": [5.266, 5.047, 5.083], "volume_per_cation_site_A3": 33.77, "by_element": {"Y": {"coordination": 6.7, "bond_A": 2.265, "bader_charge_e": 2.25}, "Hf": {"coordination": 6.6, "bond_A": 2.124, "bader_charge_e": 2.73}, "Zr": {"coordination": 6.6, "bond_A": 2.141, "bader_charge_e": 2.69}, "P": {"coordination": 4.0, "bond_A": 1.567, "bader_charge_e": 3.83}, "O": {"coordination": 3.2, "bond_A": 2.097, "bader_charge_e": -1.36}}, "mean_anion_shifts_from_fluorite_A": {"tetragonal_along_a": 0.36, "polar_along_c": 0.257, "antipolar_along_c": 0.294}, "rms_shift_from_the_pure_phase_A": 0.18}, "r²SCAN": {"a_b_c_A": [5.284, 5.058, 5.099]}, "PBEsol": {"a_b_c_A": [5.257, 5.041, 5.076]}, "LDA": {"a_b_c_A": [5.21, 5.003, 5.034]}, "gap_eV": {"r²SCAN+rVV10": 4.35, "r²SCAN": 4.36, "PBEsol": 3.83, "LDA": 3.83, "HSE06": 5.49}}, "monoclinic (P2₁/c)": {"search": "PET-MAD relaxed 51 starts, of which 51 kept this phase, and r²SCAN+rVV10 refined 2.", "r²SCAN+rVV10": {"a_b_c_A": [5.313, 5.139, 5.18], "angles_deg": [90.0, 90.0, 98.7], "volume_per_cation_site_A3": 34.95, "by_element": {"Y": {"coordination": 6.7, "bond_A": 2.249, "bader_charge_e": 2.24}, "Hf": {"coordination": 6.6, "bond_A": 2.124, "bader_charge_e": 2.72}, "Zr": {"coordination": 6.6, "bond_A": 2.135, "bader_charge_e": 2.68}, "P": {"coordination": 4.0, "bond_A": 1.56, "bader_charge_e": 3.85}, "O": {"coordination": 3.2, "bond_A": 2.095, "bader_charge_e": -1.36}}}, "r²SCAN": {"a_b_c_A": [5.341, 5.16, 5.18], "angles_deg": [90.0, 90.0, 98.8]}, "PBEsol": {"a_b_c_A": [5.312, 5.138, 5.171], "angles_deg": [90.0, 90.0, 99.0]}, "LDA": {"a_b_c_A": [5.257, 5.091, 5.137], "angles_deg": [90.0, 90.0, 99.0]}, "gap_eV": {"r²SCAN+rVV10": 4.28, "r²SCAN": 4.3, "PBEsol": 3.74, "LDA": 3.72, "HSE06": 5.38}, "last_filled_and_first_empty_levels'_shifts_from_the_polar_phase_eV": {"HSE06": [0.0, -0.11]}}, "antipolar orthorhombic (Pbca)": {"search": "PET-MAD relaxed 51 starts, of which 51 kept this phase, and r²SCAN+rVV10 refined 3.", "r²SCAN+rVV10": {"a_b_c_A": [5.26, 5.019, 5.091], "volume_per_cation_site_A3": 33.61, "by_element": {"Y": {"coordination": 6.8, "bond_A": 2.258, "bader_charge_e": 2.25}, "Hf": {"coordination": 6.7, "bond_A": 2.131, "bader_charge_e": 2.73}, "Zr": {"coordination": 6.6, "bond_A": 2.142, "bader_charge_e": 2.69}, "P": {"coordination": 4.0, "bond_A": 1.56, "bader_charge_e": 3.83}, "O": {"coordination": 3.2, "bond_A": 2.1, "bader_charge_e": -1.36}}}, "r²SCAN": {"a_b_c_A": [5.272, 5.034, 5.106]}, "PBEsol": {"a_b_c_A": [5.253, 5.014, 5.085]}, "LDA": {"a_b_c_A": [5.211, 4.973, 5.04]}, "gap_eV": {"r²SCAN+rVV10": 4.26, "r²SCAN": 4.27, "PBEsol": 3.73, "LDA": 3.72, "HSE06": 5.4}, "last_filled_and_first_empty_levels'_shifts_from_the_polar_phase_eV": {"HSE06": [0.01, -0.07]}}, "tetragonal (P4₂/nmc)": {"search": "PET-MAD relaxed 51 starts, of which 51 kept this phase, and r²SCAN+rVV10 refined 4.", "r²SCAN+rVV10": {"a_b_c_A": [5.186, 5.075, 5.07], "volume_per_cation_site_A3": 33.36, "by_element": {"Y": {"coordination": 7.8, "bond_A": 2.307, "bader_charge_e": 2.26}, "Hf": {"coordination": 6.5, "bond_A": 2.133, "bader_charge_e": 2.74}, "Zr": {"coordination": 6.6, "bond_A": 2.144, "bader_charge_e": 2.7}, "P": {"coordination": 4.0, "bond_A": 1.564, "bader_charge_e": 3.86}, "O": {"coordination": 3.2, "bond_A": 2.106, "bader_charge_e": -1.37}}, "rms_shift_from_the_pure_phase_A": 0.2, "share_of_Hf_and_Zr_with_eight_bonds_of_those_that_vacancies_allow": 0.93}, "r²SCAN": {"a_b_c_A": [5.216, 5.086, 5.085]}, "PBEsol": {"a_b_c_A": [5.169, 5.069, 5.063]}, "LDA": {"a_b_c_A": [5.098, 5.032, 5.023]}, "gap_eV": {"r²SCAN+rVV10": 4.74, "r²SCAN": 4.73, "PBEsol": 4.19, "LDA": 4.18, "HSE06": 5.9}, "last_filled_and_first_empty_levels'_shifts_from_the_polar_phase_eV": {"HSE06": [-0.27, 0.14]}}, "non-polar orthorhombic (Pbcn)": {"search": "PET-MAD relaxed 59 starts, of which 56 kept this phase, and r²SCAN+rVV10 refined 6.", "not_found": "In r²SCAN+rVV10 it relaxed to a structure nearer to the polar phase. It ended 0.23 Å rms from the pure polar phase, with 2 atoms over 0.7 Å from its sites, and 31% of the way to the tetragonal phase. That end lies at +2.1 meV per formula unit from the polar phase."}}, "r²SCAN+rVV10_structure_of_the_polar_phase": {"cell_A": [[10.531, 0.0, 0.0], [0.0, 10.094, 0.0], [0.0, 0.0, 10.166]], "fractional_positions": {"Y": "0.0124 0.0094 0.0031", "Hf": "0.0180 0.0105 0.4988; 0.9867 0.2434 0.7526; 0.0079 0.5170 0.5024; 0.9830 0.7470 0.2493; 0.2712 0.2296 0.5073; 0.2551 0.7376 0.4882; 0.4911 0.2447 0.2543; 0.4848 0.2399 0.7517; 0.5181 0.5132 0.9937; 0.5238 0.4974 0.5058; 0.4834 0.7454 0.2371; 0.7342 0.0124 0.7510; 0.7700 0.2482 0.0009; 0.7686 0.2407 0.5034; 0.7669 0.7443 0.9951", "Zr": "0.9826 0.2437 0.2550; 0.0203 0.5243 0.0017; 0.9838 0.7461 0.7487; 0.2329 0.0143 0.2494; 0.2362 0.0025 0.7505; 0.2627 0.2448 0.9932; 0.2342 0.5078 0.7447; 0.2658 0.7402 0.9969; 0.5128 0.0109 0.9972; 0.5136 0.0005 0.4944; 0.4814 0.7407 0.7394; 0.7359 0.0131 0.2442; 0.7315 0.5140 0.2477; 0.7378 0.5096 0.7516; 0.7618 0.7490 0.5013", "P": "0.2315 0.4578 0.2893", "O": "0.1352 0.1647 0.1315; 0.1198 0.1521 0.3809; 0.1359 0.1427 0.6272; 0.1236 0.1547 0.8720; 0.1005 0.4459 0.2141; 0.1898 0.4077 0.4303; 0.0672 0.4085 0.6739; 0.1858 0.4188 0.9369; 0.1158 0.6800 0.1112; 0.0947 0.6585 0.3886; 0.1354 0.6419 0.6234; 0.1175 0.6428 0.8672; 0.0647 0.9250 0.2039; 0.1857 0.9160 0.4353; 0.0657 0.9112 0.6761; 0.1871 0.9084 0.9223; 0.3852 0.1258 0.1253; 0.3696 0.1038 0.3761; 0.3871 0.1037 0.6251; 0.3670 0.1097 0.8735; 0.3136 0.3577 0.2116; 0.4353 0.3361 0.4367; 0.3176 0.3369 0.6807; 0.4323 0.3448 0.9292; 0.4000 0.6270 0.1015; 0.3117 0.5824 0.3267; 0.3806 0.6025 0.5993; 0.3694 0.6059 0.8589; 0.3200 0.8539 0.1693; 0.4255 0.8268 0.4188; 0.3156 0.8370 0.6670; 0.4337 0.8485 0.9125; 0.6355 0.1511 0.1254; 0.6172 0.1439 0.3755; 0.6348 0.1439 0.6243; 0.6145 0.1470 0.8750; 0.5658 0.4102 0.1743; 0.6852 0.4044 0.4273; 0.5687 0.4084 0.6834; 0.6861 0.4133 0.9301; 0.6388 0.6490 0.1234; 0.5942 0.6334 0.3699; 0.6347 0.6397 0.6222; 0.6181 0.6490 0.8716; 0.5673 0.9124 0.1738; 0.6755 0.9060 0.4176; 0.5698 0.9069 0.6698; 0.6829 0.9144 0.9272; 0.8780 0.1190 0.1304; 0.8687 0.1123 0.3751; 0.8867 0.1077 0.6250; 0.8602 0.1179 0.8710; 0.8307 0.3547 0.1764; 0.9342 0.3466 0.4294; 0.8189 0.3425 0.6783; 0.9400 0.3453 0.9337; 0.8820 0.6094 0.1267; 0.8544 0.6138 0.3763; 0.8836 0.6093 0.6250; 0.8684 0.6034 0.8758; 0.8205 0.8495 0.1684; 0.9244 0.8508 0.4307; 0.8138 0.8441 0.6774; 0.9273 0.8354 0.9189"}}, "run_times": ["one phase's search with PET-MAD, and its r²SCAN+rVV10 relaxations in our DFT code, 20 runs (96 atoms): 128 to 1,372 s each on 8 vCPUs (AMD EPYC 9755, Intel Xeon).", "tighter r²SCAN+rVV10 relaxations of the phases in our DFT code, 12 runs (96 atoms): 57 to 90 s each on 8 vCPUs (AMD EPYC 9755).", "r²SCAN+rVV10 single points in our DFT code, with a search for lower electronic states and Bader charges (96 atoms): 2,576 s on 8 vCPUs (AMD EPYC 9755).", "the phases, bands and saddle relaxed again in r²SCAN, in our DFT code, with steps from PET-MAD (96 atoms): 3,707 s on 8 vCPUs (AMD EPYC 9755).", "tighter r²SCAN relaxations of the phases in our DFT code (96 atoms): 344 s on 8 vCPUs (AMD EPYC 9755).", "r²SCAN single points in our DFT code, with a search for lower electronic states (96 atoms): 779 s on 8 vCPUs (AMD EPYC 9755).", "the phases, bands and saddle relaxed again in PBEsol, in our DFT code, with steps from PET-MAD (96 atoms): 2,907 s on 8 vCPUs (AMD EPYC 9755).", "tighter PBEsol relaxations of the phases in our DFT code (96 atoms): 182 s on 8 vCPUs (AMD EPYC 9755).", "PBEsol single points in our DFT code, with a search for lower electronic states (96 atoms): 220 s on 8 vCPUs (AMD EPYC 9755).", "the phases, bands and saddle relaxed again in LDA, in our DFT code, with steps from PET-MAD (96 atoms): 2,575 s on 8 vCPUs (AMD EPYC 9755).", "tighter LDA relaxations of the phases in our DFT code (96 atoms): 204 s on 8 vCPUs (AMD EPYC 9755).", "LDA single points in our DFT code, with a search for lower electronic states (96 atoms): 213 s on 8 vCPUs (AMD EPYC 9755).", "HSE06 single points in our DFT code, with a search for lower electronic states, 2 runs (96 atoms): 68 to 85 s each on one H100.", "r²SCAN+rVV10 single points in our DFT code, with a search for lower electronic states, 3 runs (96 atoms): 235 to 267 s each on 8 vCPUs (AMD EPYC 9755)."]}